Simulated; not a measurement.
{"series": "Selective deposition: each inhibitor on W(110), with half a layer of O in threefold hollows (2×1)", "what_changes": "the inhibitor", "about": "These values are gathered from the members' own records, and the series may have further members that aren't given here. A pair of members is compared in the methods that have both. The methods disagree on it if two put it in opposite orders, each by more than any stated margin, and it's otherwise too close to tell if one is within that margin. Signs are counted likewise. A percentage is null where the mean size is within the margin. Agreement between methods doesn't show that they're right.", "quantities": [{"quantity": "the whole molecule's adsorption energy, in eV", "methods_and_checks": ["Plane-wave PAW DFT on slabs in the DFT code. Learned potentials proposed the structures, r²SCAN+rVV10 converged them, and any other method is a single point on those. Energies have no zero-point terms. The fastest of the searched reactions is taken for each member, by transition-state theory at 250 °C and 10 Pa, so its sort can change along the series. No rate can exceed the gas's collisions with a site. A star marks what is bound to the surface, and an amorphous face is one small patch, whose sites may not be typical. A product can fall back until its by-product leaves, or until a further step uses it up, which is assumed to take a second. An H atom that splits off an arriving molecule on a metal is assumed not to return. This method's transition states missed our check against measurements: r²SCAN+rVV10 put 18 of 19, mostly of small molecules on silicon and metals, lower against the gas than experiments do, and was off by 0.38 eV on average (76% of their mean size, or 3.7 decades in a rate at 250 °C), and rev-vdW-DF2 by 0.30 eV (59%). A second check judged r²SCAN+rVV10's mean errors by pass marks that we fixed beforehand. Its measurements are mostly of small molecules, and its desorptions mostly of weakly bound ones, near 200 K. The 55 free-energy barriers to desorption from metals were 22% off, mostly too high, which passes, but is no better than guessing one value for all (rev-vdW-DF2 was 30% off, mostly too low, and misses). Without Au and Ag r²SCAN+rVV10's error is 32%, which would miss. The 31 on bare oxides and graphite were 18% off, which passes (rev-vdW-DF2 was 29% off, and misses). The 20 prefactors of desorption were 1.5 decades off, mostly too high, which only just passes, but is no better than guessing one value for all. The 16 free-energy barriers to a first reaction on metals were 26% off, mostly too low, which misses (rev-vdW-DF2 was 26% off, mostly too low, and misses). The 14 free-energy barriers to a layer's decomposition on metals were 51% off, mostly too high, which misses, and is no better than guessing one value for all (rev-vdW-DF2 was 50% off, and misses). The worst was four times too high, in a perfect layer that left its fragments no free site, and 3 more layers gave no value. The 10 chances that a precursor reacts at a collision were 4.2 decades off, too high in 8, which misses, and is no better than guessing one value for all (rev-vdW-DF2 was 4.0 decades off, too high in 8, and misses). About half of those references are our estimates from the dose that saturates a face, whereas the calculation is for its best site. The 12 chances that H₂ or CH₄ reacts at a collision with a metal were 1.6 decades off, too high in 12, which passes (rev-vdW-DF2 was 1.0 decades off, too high in 10, and passes). The 43 full layers' densities were 27% off, which misses. On metals the outcome was right for 42 of 43 molecules that react on heating, and 18 of 27 that leave whole, which misses. Another 5 of its slowest cases hadn't ended. No rate was checked for a precursor of Mo, Ru or Hf, on a native oxide, or for any precursor on a layer. These are calculated steps on ideal slabs, and no forecast of whether or where a film grows, even where the methods agree. A rule that we built on such steps called 22 of 50 published cases of selective deposition rightly (44%), where always saying “no selectivity” gets 25."], "members": [{"member": "BuSH [butanethiol]", "r²SCAN+rVV10": -1.39, "rev-vdW-DF2": -1.23, "optB88-vdW": -1.33}, {"member": "SiMe₃(NMe₂) [(dimethylamino)trimethylsilane]", "r²SCAN+rVV10": -0.85, "rev-vdW-DF2": -0.71, "optB88-vdW": -0.89}, {"member": "aniline", "r²SCAN+rVV10": -1.35, "rev-vdW-DF2": -1.18, "optB88-vdW": -1.31}], "agreement": {"margin": 0.03, "all methods": {"on_each_member's_sign": {"agree": 3, "disagree": 0}, "on_each_pair's_order": {"agree": 2, "disagree": 0, "too_close_to_tell": 1}}, "rev-vdW-DF2 against r²SCAN+rVV10": {"on_each_member's_sign": {"agree": 3, "disagree": 0}, "on_each_pair's_order": {"agree": 3, "disagree": 0}, "mean_difference": 0.157, "mean_absolute_difference_as_percent_of_the_mean_size": 13.1, "mean_absolute_difference_in_changes_between_members_as_percent_of_their_mean_size": 5.6}, "optB88-vdW against r²SCAN+rVV10": {"on_each_member's_sign": {"agree": 3, "disagree": 0}, "on_each_pair's_order": {"agree": 2, "disagree": 0, "too_close_to_tell": 1}, "mean_difference": 0.02, "mean_absolute_difference_as_percent_of_the_mean_size": 3.9, "mean_absolute_difference_in_changes_between_members_as_percent_of_their_mean_size": 18.5}}}, {"quantity": "the energy of the fastest reaction's top, from the reactants, in eV", "methods_and_checks": ["Plane-wave PAW DFT on slabs in the DFT code. Learned potentials proposed the structures, r²SCAN+rVV10 converged them, and any other method is a single point on those. Energies have no zero-point terms. The fastest of the searched reactions is taken for each member, by transition-state theory at 250 °C and 10 Pa, so its sort can change along the series. No rate can exceed the gas's collisions with a site. A star marks what is bound to the surface, and an amorphous face is one small patch, whose sites may not be typical. A product can fall back until its by-product leaves, or until a further step uses it up, which is assumed to take a second. An H atom that splits off an arriving molecule on a metal is assumed not to return. This method's transition states missed our check against measurements: r²SCAN+rVV10 put 18 of 19, mostly of small molecules on silicon and metals, lower against the gas than experiments do, and was off by 0.38 eV on average (76% of their mean size, or 3.7 decades in a rate at 250 °C), and rev-vdW-DF2 by 0.30 eV (59%). A second check judged r²SCAN+rVV10's mean errors by pass marks that we fixed beforehand. Its measurements are mostly of small molecules, and its desorptions mostly of weakly bound ones, near 200 K. The 55 free-energy barriers to desorption from metals were 22% off, mostly too high, which passes, but is no better than guessing one value for all (rev-vdW-DF2 was 30% off, mostly too low, and misses). Without Au and Ag r²SCAN+rVV10's error is 32%, which would miss. The 31 on bare oxides and graphite were 18% off, which passes (rev-vdW-DF2 was 29% off, and misses). The 20 prefactors of desorption were 1.5 decades off, mostly too high, which only just passes, but is no better than guessing one value for all. The 16 free-energy barriers to a first reaction on metals were 26% off, mostly too low, which misses (rev-vdW-DF2 was 26% off, mostly too low, and misses). The 14 free-energy barriers to a layer's decomposition on metals were 51% off, mostly too high, which misses, and is no better than guessing one value for all (rev-vdW-DF2 was 50% off, and misses). The worst was four times too high, in a perfect layer that left its fragments no free site, and 3 more layers gave no value. The 10 chances that a precursor reacts at a collision were 4.2 decades off, too high in 8, which misses, and is no better than guessing one value for all (rev-vdW-DF2 was 4.0 decades off, too high in 8, and misses). About half of those references are our estimates from the dose that saturates a face, whereas the calculation is for its best site. The 12 chances that H₂ or CH₄ reacts at a collision with a metal were 1.6 decades off, too high in 12, which passes (rev-vdW-DF2 was 1.0 decades off, too high in 10, and passes). The 43 full layers' densities were 27% off, which misses. On metals the outcome was right for 42 of 43 molecules that react on heating, and 18 of 27 that leave whole, which misses. Another 5 of its slowest cases hadn't ended. No rate was checked for a precursor of Mo, Ru or Hf, on a native oxide, or for any precursor on a layer. These are calculated steps on ideal slabs, and no forecast of whether or where a film grows, even where the methods agree. A rule that we built on such steps called 22 of 50 published cases of selective deposition rightly (44%), where always saying “no selectivity” gets 25."], "members": [{"member": "BuSH [butanethiol]", "note": "BuSH → SBu* + H*, by S–H scission, on the face's metal atoms.", "r²SCAN+rVV10": -1.06, "rev-vdW-DF2": -0.89, "optB88-vdW": -0.92}, {"member": "SiMe₃(NMe₂) [(dimethylamino)trimethylsilane]", "note": "SiMe₃(NMe₂) → C₅H₁₄NSi* + H*, by C–H scission, on the face's metal atoms. Another proposed path, which might be lower, came to nothing in DFT.", "r²SCAN+rVV10": -0.47, "rev-vdW-DF2": -0.4, "optB88-vdW": -0.52}, {"member": "aniline", "note": "aniline → C₆H₆N* + H*, by C–H scission, on the face's metal atoms. Another reaction is quicker, but mostly turns back (aniline → NHPh* + H*, by N–H scission, with the H going to the face's O).", "r²SCAN+rVV10": -0.3, "rev-vdW-DF2": -0.15, "optB88-vdW": -0.15}], "agreement": {"margin": 0.03, "all methods": {"on_each_member's_sign": {"agree": 3, "disagree": 0}, "on_each_pair's_order": {"agree": 3, "disagree": 0}}, "rev-vdW-DF2 against r²SCAN+rVV10": {"on_each_member's_sign": {"agree": 3, "disagree": 0}, "on_each_pair's_order": {"agree": 3, "disagree": 0}, "mean_difference": 0.13, "mean_absolute_difference_as_percent_of_the_mean_size": 21.3, "mean_absolute_difference_in_changes_between_members_as_percent_of_their_mean_size": 13.2}, "optB88-vdW against r²SCAN+rVV10": {"on_each_member's_sign": {"agree": 3, "disagree": 0}, "on_each_pair's_order": {"agree": 3, "disagree": 0}, "mean_difference": 0.08, "mean_absolute_difference_as_percent_of_the_mean_size": 18.6, "mean_absolute_difference_in_changes_between_members_as_percent_of_their_mean_size": 26.3}}}, {"quantity": "the fastest reaction's barrier from the bound molecule, in eV", "methods_and_checks": ["Plane-wave PAW DFT on slabs in the DFT code. Learned potentials proposed the structures, r²SCAN+rVV10 converged them, and any other method is a single point on those. Energies have no zero-point terms. The fastest of the searched reactions is taken for each member, by transition-state theory at 250 °C and 10 Pa, so its sort can change along the series. No rate can exceed the gas's collisions with a site. A star marks what is bound to the surface, and an amorphous face is one small patch, whose sites may not be typical. A product can fall back until its by-product leaves, or until a further step uses it up, which is assumed to take a second. An H atom that splits off an arriving molecule on a metal is assumed not to return. This method's transition states missed our check against measurements: r²SCAN+rVV10 put 18 of 19, mostly of small molecules on silicon and metals, lower against the gas than experiments do, and was off by 0.38 eV on average (76% of their mean size, or 3.7 decades in a rate at 250 °C), and rev-vdW-DF2 by 0.30 eV (59%). A second check judged r²SCAN+rVV10's mean errors by pass marks that we fixed beforehand. Its measurements are mostly of small molecules, and its desorptions mostly of weakly bound ones, near 200 K. The 55 free-energy barriers to desorption from metals were 22% off, mostly too high, which passes, but is no better than guessing one value for all (rev-vdW-DF2 was 30% off, mostly too low, and misses). Without Au and Ag r²SCAN+rVV10's error is 32%, which would miss. The 31 on bare oxides and graphite were 18% off, which passes (rev-vdW-DF2 was 29% off, and misses). The 20 prefactors of desorption were 1.5 decades off, mostly too high, which only just passes, but is no better than guessing one value for all. The 16 free-energy barriers to a first reaction on metals were 26% off, mostly too low, which misses (rev-vdW-DF2 was 26% off, mostly too low, and misses). The 14 free-energy barriers to a layer's decomposition on metals were 51% off, mostly too high, which misses, and is no better than guessing one value for all (rev-vdW-DF2 was 50% off, and misses). The worst was four times too high, in a perfect layer that left its fragments no free site, and 3 more layers gave no value. The 10 chances that a precursor reacts at a collision were 4.2 decades off, too high in 8, which misses, and is no better than guessing one value for all (rev-vdW-DF2 was 4.0 decades off, too high in 8, and misses). About half of those references are our estimates from the dose that saturates a face, whereas the calculation is for its best site. The 12 chances that H₂ or CH₄ reacts at a collision with a metal were 1.6 decades off, too high in 12, which passes (rev-vdW-DF2 was 1.0 decades off, too high in 10, and passes). The 43 full layers' densities were 27% off, which misses. On metals the outcome was right for 42 of 43 molecules that react on heating, and 18 of 27 that leave whole, which misses. Another 5 of its slowest cases hadn't ended. No rate was checked for a precursor of Mo, Ru or Hf, on a native oxide, or for any precursor on a layer. These are calculated steps on ideal slabs, and no forecast of whether or where a film grows, even where the methods agree. A rule that we built on such steps called 22 of 50 published cases of selective deposition rightly (44%), where always saying “no selectivity” gets 25."], "members": [{"member": "BuSH [butanethiol]", "note": "BuSH → SBu* + H*, by S–H scission, on the face's metal atoms.", "r²SCAN+rVV10": 0.33, "rev-vdW-DF2": 0.34, "optB88-vdW": 0.41}, {"member": "SiMe₃(NMe₂) [(dimethylamino)trimethylsilane]", "note": "SiMe₃(NMe₂) → C₅H₁₄NSi* + H*, by C–H scission, on the face's metal atoms. Another proposed path, which might be lower, came to nothing in DFT.", "r²SCAN+rVV10": 0.39, "rev-vdW-DF2": 0.31, "optB88-vdW": 0.38}, {"member": "aniline", "note": "aniline → C₆H₆N* + H*, by C–H scission, on the face's metal atoms. Another reaction is quicker, but mostly turns back (aniline → NHPh* + H*, by N–H scission, with the H going to the face's O).", "r²SCAN+rVV10": 1.06, "rev-vdW-DF2": 1.03, "optB88-vdW": 1.15}], "agreement": {"margin": 0.03, "all methods": {"on_each_member's_sign": {"agree": 3, "disagree": 0}, "on_each_pair's_order": {"agree": 2, "disagree": 0, "too_close_to_tell": 1}}, "rev-vdW-DF2 against r²SCAN+rVV10": {"on_each_member's_sign": {"agree": 3, "disagree": 0}, "on_each_pair's_order": {"agree": 2, "disagree": 0, "too_close_to_tell": 1}, "mean_difference": -0.0333, "mean_absolute_difference_as_percent_of_the_mean_size": 6.7, "mean_absolute_difference_in_changes_between_members_as_percent_of_their_mean_size": 12.3}, "optB88-vdW against r²SCAN+rVV10": {"on_each_member's_sign": {"agree": 3, "disagree": 0}, "on_each_pair's_order": {"agree": 2, "disagree": 0, "too_close_to_tell": 1}, "mean_difference": 0.0533, "mean_absolute_difference_as_percent_of_the_mean_size": 10.1, "mean_absolute_difference_in_changes_between_members_as_percent_of_their_mean_size": 13.7}}}, {"quantity": "the fastest reaction's effective free-energy barrier G at 250 °C and 10 Pa, in eV, such that its rate for a site is (kT/h) exp(−G/kT)", "methods_and_checks": ["Plane-wave PAW DFT on slabs in the DFT code. Learned potentials proposed the structures, r²SCAN+rVV10 converged them, and any other method is a single point on those. Energies have no zero-point terms. The fastest of the searched reactions is taken for each member, by transition-state theory at 250 °C and 10 Pa, so its sort can change along the series. No rate can exceed the gas's collisions with a site. A star marks what is bound to the surface, and an amorphous face is one small patch, whose sites may not be typical. A product can fall back until its by-product leaves, or until a further step uses it up, which is assumed to take a second. An H atom that splits off an arriving molecule on a metal is assumed not to return. This method's transition states missed our check against measurements: r²SCAN+rVV10 put 18 of 19, mostly of small molecules on silicon and metals, lower against the gas than experiments do, and was off by 0.38 eV on average (76% of their mean size, or 3.7 decades in a rate at 250 °C), and rev-vdW-DF2 by 0.30 eV (59%). A second check judged r²SCAN+rVV10's mean errors by pass marks that we fixed beforehand. Its measurements are mostly of small molecules, and its desorptions mostly of weakly bound ones, near 200 K. The 55 free-energy barriers to desorption from metals were 22% off, mostly too high, which passes, but is no better than guessing one value for all (rev-vdW-DF2 was 30% off, mostly too low, and misses). Without Au and Ag r²SCAN+rVV10's error is 32%, which would miss. The 31 on bare oxides and graphite were 18% off, which passes (rev-vdW-DF2 was 29% off, and misses). The 20 prefactors of desorption were 1.5 decades off, mostly too high, which only just passes, but is no better than guessing one value for all. The 16 free-energy barriers to a first reaction on metals were 26% off, mostly too low, which misses (rev-vdW-DF2 was 26% off, mostly too low, and misses). The 14 free-energy barriers to a layer's decomposition on metals were 51% off, mostly too high, which misses, and is no better than guessing one value for all (rev-vdW-DF2 was 50% off, and misses). The worst was four times too high, in a perfect layer that left its fragments no free site, and 3 more layers gave no value. The 10 chances that a precursor reacts at a collision were 4.2 decades off, too high in 8, which misses, and is no better than guessing one value for all (rev-vdW-DF2 was 4.0 decades off, too high in 8, and misses). About half of those references are our estimates from the dose that saturates a face, whereas the calculation is for its best site. The 12 chances that H₂ or CH₄ reacts at a collision with a metal were 1.6 decades off, too high in 12, which passes (rev-vdW-DF2 was 1.0 decades off, too high in 10, and passes). The 43 full layers' densities were 27% off, which misses. On metals the outcome was right for 42 of 43 molecules that react on heating, and 18 of 27 that leave whole, which misses. Another 5 of its slowest cases hadn't ended. No rate was checked for a precursor of Mo, Ru or Hf, on a native oxide, or for any precursor on a layer. These are calculated steps on ideal slabs, and no forecast of whether or where a film grows, even where the methods agree. A rule that we built on such steps called 22 of 50 published cases of selective deposition rightly (44%), where always saying “no selectivity” gets 25."], "members": [{"member": "BuSH [butanethiol]", "note": "BuSH → SBu* + H*, by S–H scission, on the face's metal atoms. In r²SCAN+rVV10 that rate is 10^4.4 s⁻¹.", "r²SCAN+rVV10": 0.9, "rev-vdW-DF2": 0.9, "optB88-vdW": 0.9}, {"member": "SiMe₃(NMe₂) [(dimethylamino)trimethylsilane]", "note": "SiMe₃(NMe₂) → C₅H₁₄NSi* + H*, by C–H scission, on the face's metal atoms. Another proposed path, which might be lower, came to nothing in DFT. In r²SCAN+rVV10 that rate is 10^4.1 s⁻¹. By r²SCAN+rVV10 at 250 °C its H could return within a second, so its rate holds only if that H is carried off.", "r²SCAN+rVV10": 0.92, "rev-vdW-DF2": 0.96, "optB88-vdW": 0.91}, {"member": "aniline", "note": "aniline → C₆H₆N* + H*, by C–H scission, on the face's metal atoms. Another reaction is quicker, but mostly turns back (aniline → NHPh* + H*, by N–H scission, with the H going to the face's O). No value is given, since a reaction is crossed far faster than any lasts, so that the rate would rest on what happens next."}], "agreement": {"margin": 0.05, "all methods": {"on_each_member's_sign": {"agree": 2, "disagree": 0}, "on_each_pair's_order": {"agree": 0, "disagree": 0, "too_close_to_tell": 1}}, "rev-vdW-DF2 against r²SCAN+rVV10": {"on_each_member's_sign": {"agree": 2, "disagree": 0}, "on_each_pair's_order": {"agree": 0, "disagree": 0, "too_close_to_tell": 1}, "mean_difference": 0.02, "mean_absolute_difference_as_percent_of_the_mean_size": 2.2, "mean_absolute_difference_in_changes_between_members_as_percent_of_their_mean_size": null}, "optB88-vdW against r²SCAN+rVV10": {"on_each_member's_sign": {"agree": 2, "disagree": 0}, "on_each_pair's_order": {"agree": 0, "disagree": 0, "too_close_to_tell": 1}, "mean_difference": -0.005, "mean_absolute_difference_as_percent_of_the_mean_size": 0.5, "mean_absolute_difference_in_changes_between_members_as_percent_of_their_mean_size": null}}}]}